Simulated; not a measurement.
{"formula": "ScAlTe3", "space_group": "Ama2", "property": "refractive index and optical absorption", "method": {"name": "r²SCAN+rVV10 by independent particles, moved to HSE06's gap, without excitons, local fields, phonons or spin–orbit coupling", "program": "dft", "known_error": "In our tests on 54 crystals with direct gaps over 1.2 eV, it missed the refractive index measured below the gap by 3% on average, while Abbe numbers were about a quarter too high, and absorption near the edge was often only half the measured."}, "notes": ["Local fields would lower the index and the absorption most for light polarised perpendicular to its layers. In our tests on four layered semiconductors, that index less the one within the layers was 0.2 to 0.6 too high, so a large birefringence may be half the real one, and a small one many times too small or of the wrong sign. If p, d or f levels of Te form a band edge, spin–orbit coupling mixes them, which can brighten a weak or forbidden transition, though not one that parity forbids, and can shrink the spread between polarisations.", "The onsets share the error of HSE06's gap. In our tests on 150 semiconductors to which it gave 1 to 4 eV, HSE06 missed the measured gap by 0.3 eV on average, and was up to about 1 eV too narrow in ionic ones.", "The remaining notes are on the crystal's structure and ground state.", "Without spin–orbit coupling, a narrow gap in r²SCAN+rVV10 of a compound of Sb, Te, Hg or Tl can be too wide as well as too narrow.", "With spin–orbit coupling a gap in r²SCAN+rVV10 is usually too narrow, so it needn't be nearer the real one than the gap without."], "caution": "Some of these results are doubtful; see the notes after them.", "structure": {"cell": {"a": 4.152, "b": 23.335, "c": 6.892}, "sites": [["Sc", "4b", 0.25, 0.1709, 0], ["Al", "4b", 0.25, 0.3725, 0.0813], ["Te", "4b", 0.25, 0.0732, 0.7312], ["Te", "4b", 0.25, 0.2722, 0.2595], ["Te", "4b", 0.25, 0.3878, 0.7106]], "relaxed_in": "r²SCAN+rVV10", "starting_structure": "a calculated one from the Alexandria database"}, "values": {"refractive_index_at_long_wavelengths": 2.81, "electronic_permittivity": 7.91, "refractive_index_at_589_nm": 3.41, "refractive_index_at_589_nm_by_polarisation": {"along a": 3.58, "along b": 3.09, "along c": 3.55}, "birefringence_at_long_wavelengths": 0.223, "birefringence_at_589_nm": 0.493, "abbe_number": null, "onset_of_direct_absorption_at_1_per_μm_eV": 1.62, "onset_above_band_gap_eV": 0.25, "onset_of_direct_absorption_at_10_per_μm_eV": 2.25, "direct_absorption_at_589_nm_per_μm": 6.4, "efficiency_of_an_ideal_solar_cell_0.5_μm_thick_by_direct_absorption_percent": 24.0}, "ground_state": {"method": "r²SCAN+rVV10", "program": "dft", "energy_above_hull_meV_per_atom": 18, "magnetic_order": "none"}, "notes_on_the_results": {"notes": ["Every transition is moved up by 0.42 eV, which makes the least direct gap 1.40 eV, as in HSE06. The band gap in HSE06 is 1.37 eV, and without phonons nothing is absorbed between the two.", "The transition across r²SCAN+rVV10's least direct gap, at Γ, is forbidden or nearly so: its Kane energy 2|p|²/m is under 0.01 eV. The first transition at that point whose mean Kane energy is 1 eV or more lies 0.63 eV higher.", "Some polarisation reaches 1 per μm at 1.56 eV, and at 2.02 eV all of them do, a spread of 0.45 eV. By axis, it is first reached at 1.56 eV along a, 2.02 eV along b and 1.90 eV along c.", "Up to 8 eV, the mean ε₂, smoothed, has peaks of 8.2 at 3.1 eV and 9.1 at 4.8 eV.", "Light of 589 nm lies above the direct gap, so the index there is the real part of a complex one, which we haven't tested and which can change fast with the wavelength. The mean index rises by 0.3151 from 656 to 486 nm, for an Abbe number of 7.7, which doesn't count, since the crystal absorbs at or near those wavelengths.", "Sunlight (AM1.5G) offers 33.8 mA/cm² above the band gap of 1.37 eV, of which a film 500 nm thick on a mirror, with no reflection at its front, absorbs 24.4. With only the radiative loss of a perfect absorber with that gap, a film's efficiency would be 24.0%.", "Spin–orbit coupling, which is left out, narrows the least direct gap by 0.20 eV, and may move the onsets by as much. The absorption at 589 nm could then be much stronger."]}, "run_times": {"this_property": ["HSE06 single point with band energies (10 atoms, 56 k-points, bands at 5 k-points): 59 s on 16 vCPUs (AMD EPYC).", "r²SCAN+rVV10 single point with independent-particle optics, 2 runs (10 atoms, 96 k-points): 1.7 min (1 k-point for the optics, 27 empty bands) and 21 min (68 empty bands) on 4 vCPUs (AMD EPYC).", "Together these used 1.8 vCPU-hours."]}}